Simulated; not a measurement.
{"formula": "TiTa5Ir2", "space_group": "P-4m2", "property": "Mössbauer parameters", "of": {"nucleus": "193Ir"}, "method": {"name": "r²SCAN", "program": "dft", "known_error": "These runs use's own PAW data, which differ from the ground state's."}, "notes": ["Spin–orbit coupling is left out, which can move the gradients at and beside Ta and Ir. In our tests it moved some heavy elements' by next to nothing, and Bi's in Bi₂Se₃ by over half.", "Where the asymmetry is near 1, the signs and Vzz's axis say little."], "values": {"sites": {"Ir": {"isomer_shift_mm_per_s": 1.52, "quadrupole_splitting_mm_per_s": 0.64, "Vzz_1e21_V_per_m2": 3.75, "asymmetry": 0.83, "Vzz_axis": "at right angles to c"}}}, "structure": {"cell": {"a": 5.128, "c": 5.084}, "sites": [["Ti", "1a", 0, 0, 0], ["Ta", "1d", 0, 0, 0.5], ["Ta", "4k", 0.2501, 0.5, 0.2471], ["Ir", "2g", 0, 0.5, 0.749]], "relaxed_in": "r²SCAN", "starting_structure": "a calculated one from the Open Quantum Materials Database"}, "ground_state": {"method": "r²SCAN", "program": "dft", "energy_above_hull_meV_per_atom": 0, "magnetic_order": "none"}, "notes_on_the_results": {"notes": ["The parameters are for atoms at rest. Velocities are for the γ ray of 73 keV. The splitting has the sign of eQVzz, for the ground level's tabulated quadrupole moment Q of +751 mb (Stone, IAEA, INDC(NDS)-0833, 2021).", "By Löwdin's projections in the DFT code, Ir's d orbitals hold 7.81 electrons, and dxy + dx²−y² − (dxz + dyz)/2 − dz² is −0.02, with z along the axis of Vzz. These counts move charge from anions to cations, so they compare only between sites with like neighbours, and to about 0.03 electron. A positive imbalance makes Vzz more positive, but uneven p orbitals, which aren't counted, often outweigh it.", "The isomer shift is against Ir metal, from the density at the nucleus by a straight line that is fitted to the measured shifts of 7 sites. So few sites make the known error itself unsure, and five of them are complex ions, which we calculated in salts of our own choice."]}, "run_times": {"this_property": ["r²SCAN single point with electric field gradients (8 atoms, 2,816 k-points): 3.0 min on 4 vCPUs (Intel Xeon).", "r²SCAN single point with electric field gradients on a coarser k-mesh as a check (8 atoms, 1,372 k-points): 2.2 min on 4 vCPUs (Intel Xeon).", "r²SCAN single point (8 atoms, 640 k-points): 30 s on 4 vCPUs (AMD EPYC).", "Together these used 23 vCPU-minutes."]}}